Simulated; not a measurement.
{"material": "amorphous Sr₀.₈Ta₀.₂O₁.₁₁N₀.₁₂ on Si", "family": "amorphous insulators on silicon, germanium and other cubic channels", "design": {"channel": "Si", "host": "Sr", "guest": "Ta", "share": 0.2, "nitrogen": 0.1}, "what": "one periodic stack of amorphous Sr₀.₈Ta₀.₂O₁.₁₁N₀.₁₂ and Si(001), with two interfaces", "formula": "Sr40Ta10N8O69Si88", "method": "A stack is periodic, with two abrupt interfaces on Si(001), and has no native oxide, interlayer, hydrogen or fixed charge. The insulator has just enough extra anions to take the electrons of the faces' cut bonds. The insulator was melted and quenched between the faces by the learned potential PET-MAD, with every mass set to 25 u, under restraints that keep the channel whole, its back bonds free of anions, the anions apart and the film unpolarised. Then r²SCAN relaxed it for up to about eight steps at one k-point, with the channel's inner planes held, and lined up the two sides by the potentials at their atoms. The insulator's edges are medians over 6 cells of the glass alone, which PET-MAD quenched and r²SCAN relaxed. They are from PBE0 with 1/ε∞ of exact exchange, in one snapshot of PET-MAD's zero-point and 300 K vibrations. The channel's edges are HSE06's at r²SCAN's lattice, with the valence edge raised as spin–orbit coupling raises r²SCAN's. The code is our DFT code, but for the channel's lattice and spin–orbit shift and the glass's ε∞, which are VASP's.", "check_against_measurements": {"summary": "This method failed its check, against internal photoemission from one group on 12 channels and photoemission from seven groups on silicon. Between channels, a change in the insulator's conduction edge over the channel's valence edge was 0.68 eV off (root mean square), where 0.5 was allowed and predicting no change gives 0.70. A change of insulator was 0.69 eV off for electrons, against 0.64, and 0.87 for holes, against 0.92. Without silica, both were about twice as far off as predicting no change. Against internal photoemission, the conduction edges of insulators other than silica lay 0.5 eV too low on silicon, on average, and 0.5 eV too high on germanium. Barriers for holes were 0.7 eV too high on average, and Al₂O₃'s and HfO₂'s on silicon 0.9 to 2.3 eV too high. Nine of the alloy channels weren't compared, SiGe among them. The channel's gap, which the barrier for electrons subtracts, is unchecked, as are the density, the permittivity and the bonds.", "properties": {}}, "caveats": ["The potential feels no long-range field, and it sets where the ions near the interface end up, and so the interface's dipole. Melting eight pairs again in r²SCAN moved their mean barriers by up to 0.7 eV, and the standard errors leave that out.", "A stack has a gap if r²SCAN gives it over 0.3 eV at its one k-point. The others are averaged in, and the mean is unsound if they are the majority.", "By our own rule, a cell is partly crystallised if its cations' strongest Bragg peak is over half a perfect crystal's. Glassy ones have 0.15 to 0.4 of it, and some lie between.", "The hybrid's gaps of these glasses can miss those of real films by about 2 eV either way. Silica's is 9.9 eV against a measured 8.9 (Afanas'ev and Stesmans, 2000)."], "this_stack": {"electron_barrier_ev": 2.004, "hole_barrier_ev": 1.442, "r2scan_gap_at_one_k_point_ev": 0.042}, "mean_of_all_stacks": {"electron_barrier_ev": 1.188, "hole_barrier_ev": 2.258, "percent_with_a_gap": 70.0}, "partly_crystallised": false, "strongest_bragg_peak_of_the_cations": 0.263, "mean_atom_of_the_channel_faces": {"bonds_to_insulator_anions": 1.875, "bonds_to_insulator_cations": 0.0, "bonds_along_the_face": 0.125, "share_with_under_four_bonds": 0.0}, "largest_force_left_ev_angstrom": 0.091, "quench_ps": 13.8, "structure_from_learned_potential": {"lattice_angstrom": [[10.88, 0.0, 0.0], [0.0, 10.88, 0.0], [0.0, 0.0, 35.132]], "sites_fractional": [["Si", 0.9749, 0.9882, 0.3845], ["Si", 0.2883, 0.2675, 0.3863], ["Si", 0.0308, 0.536, 0.3859], ["Si", 0.2004, 0.6909, 0.3876], ["Si", 0.5255, 0.0144, 0.3925], ["Si", 0.7343, 0.2149, 0.3931], ["Si", 0.4863, 0.4841, 0.3867], ["Si", 0.7745, 0.7722, 0.3855], ["Si", 0.129, 0.374, 0.3506], ["Si", 0.3877, 0.1199, 0.3485], ["Si", 0.1254, 0.8688, 0.3507], ["Si", 0.3691, 0.6214, 0.3491], ["Si", 0.6324, 0.3691, 0.3513], ["Si", 0.8662, 0.1239, 0.3465], ["Si", 0.6253, 0.8775, 0.3492], ["Si", 0.8801, 0.6277, 0.3469], ["Si", 0.0, 0.2507, 0.311], ["Si", 0.2518, 0.9985, 0.3115], ["Si", 0.0024, 0.7524, 0.3088], ["Si", 0.2484, 0.4974, 0.3093], ["Si", 0.5053, 0.2514, 0.3101], ["Si", 0.7462, 0.9979, 0.3084], ["Si", 0.4978, 0.7501, 0.3113], ["Si", 0.7503, 0.4982, 0.3109], ["Si", 0.125, 0.125, 0.271], ["Si", 0.375, 0.375, 0.271], ["Si", 0.125, 0.625, 0.271], ["Si", 0.375, 0.875, 0.271], ["Si", 0.625, 0.125, 0.271], ["Si", 0.875, 0.375, 0.271], ["Si", 0.625, 0.625, 0.271], ["Si", 0.875, 0.875, 0.271], ["Si", 0.0, 0.0, 0.2323], ["Si", 0.25, 0.25, 0.2323], ["Si", 0.0, 0.5, 0.2323], ["Si", 0.25, 0.75, 0.2323], ["Si", 0.5, 0.0, 0.2323], ["Si", 0.75, 0.25, 0.2323], ["Si", 0.5, 0.5, 0.2323], ["Si", 0.75, 0.75, 0.2323], ["Si", 0.125, 0.375, 0.1935], ["Si", 0.375, 0.125, 0.1935], ["Si", 0.125, 0.875, 0.1935], ["Si", 0.375, 0.625, 0.1935], ["Si", 0.625, 0.375, 0.1935], ["Si", 0.875, 0.125, 0.1935], ["Si", 0.625, 0.875, 0.1935], ["Si", 0.875, 0.625, 0.1935], ["Si", 0.0, 0.25, 0.1548], ["Si", 0.25, 0.0, 0.1548], ["Si", 0.0, 0.75, 0.1548], ["Si", 0.25, 0.5, 0.1548], ["Si", 0.5, 0.25, 0.1548], ["Si", 0.75, 0.0, 0.1548], ["Si", 0.5, 0.75, 0.1548], ["Si", 0.75, 0.5, 0.1548], ["Si", 0.125, 0.125, 0.1161], ["Si", 0.375, 0.375, 0.1161], ["Si", 0.125, 0.625, 0.1161], ["Si", 0.375, 0.875, 0.1161], ["Si", 0.625, 0.125, 0.1161], ["Si", 0.875, 0.375, 0.1161], ["Si", 0.625, 0.625, 0.1161], ["Si", 0.875, 0.875, 0.1161], ["Si", 0.9998, 0.0009, 0.0764], ["Si", 0.2518, 0.249, 0.0758], ["Si", 0.9977, 0.5038, 0.0767], ["Si", 0.2502, 0.7503, 0.0772], ["Si", 0.4973, 0.0046, 0.0778], ["Si", 0.7491, 0.2504, 0.0778], ["Si", 0.4984, 0.5017, 0.0765], ["Si", 0.7476, 0.7541, 0.076], ["Si", 0.1253, 0.3773, 0.0384], ["Si", 0.3805, 0.1269, 0.0358], ["Si", 0.1302, 0.879, 0.0378], ["Si", 0.3763, 0.6292, 0.0368], ["Si", 0.6223, 0.3732, 0.0388], ["Si", 0.8733, 0.1272, 0.0381], ["Si", 0.6231, 0.8871, 0.0384], ["Si", 0.8739, 0.6324, 0.0362], ["Si", 0.9777, 0.275, 0.001], ["Si", 0.2723, 0.9834, 0.9978], ["Si", 0.0257, 0.7391, 0.9983], ["Si", 0.2293, 0.5199, 0.9996], ["Si", 0.5235, 0.2349, 0.9958], ["Si", 0.7305, 0.0263, 0.9975], ["Si", 0.4816, 0.782, 0.0001], ["Si", 0.7625, 0.481, 0.0011], ["O", 0.5464, 0.7358, 0.9613], ["Sr", 0.7891, 0.3086, 0.9229], ["Sr", 0.526, 0.74, 0.4591], ["Ta", 0.3119, 0.3051, 0.676], ["Sr", 0.1612, 0.6495, 0.9176], ["O", 0.6201, 0.3526, 0.4942], ["O", 0.8799, 0.0915, 0.77], ["O", 0.6027, 0.3558, 0.5988], ["O", 0.7417, 0.9292, 0.4988], ["O", 0.1898, 0.4382, 0.4743], ["O", 0.2998, 0.1691, 0.7129], ["O", 0.1958, 0.1586, 0.7975], ["O", 0.546, 0.7746, 0.5328], ["Sr", 0.2164, 0.3614, 0.7613], ["Sr", 0.5293, 0.4777, 0.7607], ["O", 0.1427, 0.7558, 0.7661], ["Sr", 0.815, 0.2951, 0.6013], ["O", 0.2669, 0.4792, 0.9565], ["Sr", 0.0032, 0.0192, 0.9379], ["Sr", 0.0524, 0.4758, 0.6418], ["N", 0.4278, 0.2237, 0.6381], ["Sr", 0.2496, 0.806, 0.833], ["N", 0.9639, 0.7032, 0.6324], ["Ta", 0.667, 0.8894, 0.5453], ["O", 0.251, 0.2072, 0.426], ["O", 0.2586, 0.3926, 0.6258], ["O", 0.1209, 0.5844, 0.8561], ["Sr", 0.8548, 0.0638, 0.8412], ["O", 0.8819, 0.8749, 0.3991], ["N", 0.4276, 0.4131, 0.697], ["Sr", 0.887, 0.7836, 0.4717], ["Sr", 0.3367, 0.4916, 0.8449], ["Sr", 0.0512, 0.2789, 0.4484], ["O", 0.8691, 0.3772, 0.991], ["O", 0.1248, 0.6268, 0.9904], ["Ta", 0.2263, 0.6031, 0.4812], ["N", 0.6257, 0.1177, 0.4101], ["O", 0.7205, 0.1704, 0.8799], ["O", 0.0297, 0.065, 0.419], ["Sr", 0.6278, 0.2868, 0.6741], ["Sr", 0.5205, 0.2184, 0.8537], ["O", 0.79, 0.9619, 0.9607], ["Sr", 0.953, 0.5804, 0.5515], ["N", 0.6504, 0.0483, 0.7165], ["O", 0.0886, 0.9595, 0.8347], ["O", 0.6343, 0.1365, 0.983], ["Sr", 0.3421, 0.7235, 0.5634], ["Sr", 0.2318, 0.9842, 0.4357], ["Sr", 0.9812, 0.9566, 0.6141], ["O", 0.6991, 0.3089, 0.7419], ["O", 0.0601, 0.9605, 0.6963], ["O", 0.3758, 0.8795, 0.9828], ["O", 0.6786, 0.7111, 0.8851], ["Ta", 0.7942, 0.7011, 0.6226], ["N", 0.3851, 0.5953, 0.4979], ["O", 0.6864, 0.5808, 0.8085], ["O", 0.1397, 0.3577, 0.6948], ["Sr", 0.6853, 0.1513, 0.4812], ["Sr", 0.4869, 0.5266, 0.9399], ["O", 0.2402, 0.284, 0.8696], ["O", 0.4687, 0.2963, 0.9578], ["Sr", 0.9861, 0.6398, 0.799], ["O", 0.1811, 0.1358, 0.4993], ["O", 0.0817, 0.8925, 0.4814], ["O", 0.1418, 0.6629, 0.5233], ["O", 0.3346, 0.6046, 0.7847], ["Sr", 0.617, 0.53, 0.5433], ["O", 0.0318, 0.1481, 0.8794], ["Sr", 0.8811, 0.4408, 0.7313], ["Sr", 0.7462, 0.4835, 0.4503], ["Sr", 0.0293, 0.3805, 0.8504], ["Sr", 0.768, 0.7384, 0.9475], ["O", 0.9868, 0.0519, 0.5504], ["O", 0.213, 0.0393, 0.9599], ["O", 0.2656, 0.7287, 0.6962], ["O", 0.624, 0.1062, 0.8001], ["O", 0.7103, 0.5166, 0.9593], ["O", 0.2379, 0.9267, 0.5524], ["Sr", 0.3994, 0.3521, 0.4848], ["Sr", 0.2444, 0.2538, 0.9379], ["O", 0.5558, 0.4588, 0.8758], ["Ta", 0.4291, 0.3658, 0.6007], ["O", 0.3424, 0.8956, 0.7652], ["O", 0.4527, 0.9354, 0.4246], ["O", 0.0167, 0.2318, 0.9589], ["O", 0.8646, 0.3641, 0.6664], ["Sr", 0.3854, 0.0542, 0.5879], ["O", 0.2346, 0.7121, 0.4333], ["O", 0.9988, 0.3918, 0.5796], ["O", 0.7285, 0.7173, 0.4253], ["O", 0.4219, 0.3324, 0.7991], ["O", 0.8326, 0.4771, 0.8746], ["O", 0.8272, 0.0995, 0.6351], ["O", 0.9765, 0.502, 0.4271], ["O", 0.425, 0.8759, 0.6271], ["Sr", 0.6926, 0.7914, 0.732], ["O", 0.491, 0.6988, 0.7307], ["O", 0.0206, 0.4301, 0.7851], ["O", 0.8711, 0.6641, 0.739], ["O", 0.538, 0.5434, 0.4246], ["O", 0.3547, 0.6948, 0.89], ["O", 0.4368, 0.547, 0.5961], ["O", 0.8127, 0.2667, 0.4292], ["Sr", 0.0898, 0.9884, 0.764], ["Ta", 0.117, 0.9961, 0.5217], ["Sr", 0.6446, 0.9734, 0.6435], ["Sr", 0.4551, 0.6642, 0.6603], ["Sr", 0.0368, 0.7482, 0.7006], ["Ta", 0.1898, 0.1106, 0.8494], ["O", 0.7971, 0.6106, 0.5042], ["Sr", 0.4109, 0.1104, 0.7697], ["Ta", 0.3226, 0.734, 0.7472], ["O", 0.9952, 0.7834, 0.9549], ["O", 0.7679, 0.5589, 0.5944], ["Ta", 0.7171, 0.1399, 0.7564], ["O", 0.5926, 0.034, 0.5597], ["O", 0.3723, 0.2937, 0.5554], ["O", 0.1557, 0.1023, 0.6264], ["Sr", 0.9963, 0.1694, 0.6781], ["Sr", 0.2732, 0.9799, 0.6735], ["N", 0.7708, 0.8358, 0.5867], ["Sr", 0.1518, 0.2504, 0.575], ["Sr", 0.4656, 0.8674, 0.9063], ["O", 0.385, 0.3773, 0.3986], ["N", 0.3363, 0.0238, 0.8622], ["Ta", 0.6887, 0.5588, 0.8601], ["O", 0.6858, 0.7472, 0.6639]]}, "structure_after_r2scan": {"lattice_angstrom": [[10.88, 0.0, 0.0], [0.0, 10.88, 0.0], [0.0, 0.0, 35.132]], "sites_fractional": [["Si", 0.974, 0.9852, 0.385], ["Si", 0.2862, 0.2652, 0.387], ["Si", 0.0314, 0.543, 0.3874], ["Si", 0.2021, 0.6923, 0.3871], ["Si", 0.5248, 0.015, 0.3935], ["Si", 0.7366, 0.2141, 0.3937], ["Si", 0.4857, 0.4809, 0.3872], ["Si", 0.7729, 0.771, 0.3855], ["Si", 0.1256, 0.3747, 0.352], ["Si", 0.3863, 0.1193, 0.3485], ["Si", 0.1261, 0.8682, 0.3506], ["Si", 0.3705, 0.6214, 0.3491], ["Si", 0.6337, 0.3684, 0.3514], ["Si", 0.8673, 0.1231, 0.3465], ["Si", 0.6236, 0.8771, 0.3492], ["Si", 0.8797, 0.6269, 0.3467], ["Si", 0.0003, 0.251, 0.3113], ["Si", 0.2512, 0.998, 0.3114], ["Si", 0.002, 0.7521, 0.3089], ["Si", 0.2477, 0.4964, 0.3102], ["Si", 0.5054, 0.2507, 0.3106], ["Si", 0.7455, 0.998, 0.309], ["Si", 0.4978, 0.7496, 0.3112], ["Si", 0.7501, 0.4979, 0.3108], ["Si", 0.125, 0.125, 0.271], ["Si", 0.375, 0.375, 0.271], ["Si", 0.125, 0.625, 0.271], ["Si", 0.375, 0.875, 0.271], ["Si", 0.625, 0.125, 0.271], ["Si", 0.875, 0.375, 0.271], ["Si", 0.625, 0.625, 0.271], ["Si", 0.875, 0.875, 0.271], ["Si", 0.0, 0.0, 0.2323], ["Si", 0.25, 0.25, 0.2323], ["Si", 0.0, 0.5, 0.2323], ["Si", 0.25, 0.75, 0.2323], ["Si", 0.5, 0.0, 0.2323], ["Si", 0.75, 0.25, 0.2323], ["Si", 0.5, 0.5, 0.2323], ["Si", 0.75, 0.75, 0.2323], ["Si", 0.125, 0.375, 0.1935], ["Si", 0.375, 0.125, 0.1935], ["Si", 0.125, 0.875, 0.1935], ["Si", 0.375, 0.625, 0.1935], ["Si", 0.625, 0.375, 0.1935], ["Si", 0.875, 0.125, 0.1935], ["Si", 0.625, 0.875, 0.1935], ["Si", 0.875, 0.625, 0.1935], ["Si", 0.0, 0.25, 0.1548], ["Si", 0.25, 0.0, 0.1548], ["Si", 0.0, 0.75, 0.1548], ["Si", 0.25, 0.5, 0.1548], ["Si", 0.5, 0.25, 0.1548], ["Si", 0.75, 0.0, 0.1548], ["Si", 0.5, 0.75, 0.1548], ["Si", 0.75, 0.5, 0.1548], ["Si", 0.125, 0.125, 0.1161], ["Si", 0.375, 0.375, 0.1161], ["Si", 0.125, 0.625, 0.1161], ["Si", 0.375, 0.875, 0.1161], ["Si", 0.625, 0.125, 0.1161], ["Si", 0.875, 0.375, 0.1161], ["Si", 0.625, 0.625, 0.1161], ["Si", 0.875, 0.875, 0.1161], ["Si", 0.9983, 0.0017, 0.0768], ["Si", 0.2491, 0.2513, 0.0765], ["Si", 0.9972, 0.5039, 0.0774], ["Si", 0.2503, 0.7493, 0.0768], ["Si", 0.4974, 0.0043, 0.078], ["Si", 0.7499, 0.2494, 0.0783], ["Si", 0.4999, 0.4996, 0.0768], ["Si", 0.7499, 0.7511, 0.0766], ["Si", 0.1213, 0.378, 0.0391], ["Si", 0.376, 0.129, 0.0372], ["Si", 0.1235, 0.877, 0.0382], ["Si", 0.3775, 0.6241, 0.0371], ["Si", 0.6248, 0.3715, 0.0394], ["Si", 0.874, 0.1287, 0.0384], ["Si", 0.6271, 0.8843, 0.0402], ["Si", 0.8728, 0.6269, 0.0363], ["Si", 0.9777, 0.2754, 0.0003], ["Si", 0.269, 0.9824, 0.0006], ["Si", 0.0218, 0.7339, 0.9987], ["Si", 0.228, 0.517, 0.0001], ["Si", 0.5229, 0.2329, 0.9979], ["Si", 0.7321, 0.0231, 0.9993], ["Si", 0.4856, 0.7791, 0.0029], ["Si", 0.7632, 0.4767, 0.0], ["O", 0.5418, 0.7471, 0.9615], ["Sr", 0.7104, 0.2874, 0.9252], ["Sr", 0.5205, 0.7362, 0.4575], ["Ta", 0.2954, 0.2784, 0.674], ["Sr", 0.1412, 0.6325, 0.9169], ["O", 0.6199, 0.3447, 0.4948], ["O", 0.8603, 0.0575, 0.7711], ["O", 0.5835, 0.3402, 0.6043], ["O", 0.7579, 0.9072, 0.4964], ["O", 0.1877, 0.4336, 0.4735], ["O", 0.282, 0.1372, 0.7088], ["O", 0.1848, 0.1293, 0.795], ["O", 0.5439, 0.7732, 0.5298], ["Sr", 0.1995, 0.3325, 0.7605], ["Sr", 0.5129, 0.4461, 0.7579], ["O", 0.1441, 0.7487, 0.7643], ["Sr", 0.7994, 0.2921, 0.6006], ["O", 0.2645, 0.4709, 0.9575], ["Sr", 0.0043, 0.0145, 0.9387], ["Sr", 0.036, 0.4591, 0.6425], ["N", 0.401, 0.197, 0.6338], ["Sr", 0.2548, 0.7978, 0.834], ["N", 0.9505, 0.6892, 0.6314], ["Ta", 0.6732, 0.879, 0.5415], ["O", 0.2532, 0.2048, 0.4272], ["O", 0.2465, 0.3781, 0.6249], ["O", 0.1128, 0.5591, 0.8559], ["Sr", 0.8243, 0.0489, 0.8429], ["O", 0.8791, 0.8738, 0.3991], ["N", 0.4181, 0.3778, 0.6947], ["Sr", 0.8972, 0.757, 0.469], ["Sr", 0.318, 0.4594, 0.8411], ["Sr", 0.0509, 0.2732, 0.449], ["O", 0.8664, 0.3713, 0.9862], ["O", 0.1261, 0.6262, 0.9908], ["Ta", 0.2205, 0.5995, 0.4801], ["N", 0.6268, 0.118, 0.4096], ["O", 0.6799, 0.1373, 0.8823], ["O", 0.0303, 0.0622, 0.4192], ["Sr", 0.625, 0.2593, 0.6722], ["Sr", 0.4911, 0.1863, 0.85], ["O", 0.7924, 0.9615, 0.9622], ["Sr", 0.949, 0.5706, 0.552], ["N", 0.6278, 0.0145, 0.7181], ["O", 0.0789, 0.9358, 0.8338], ["O", 0.6312, 0.1305, 0.9856], ["Sr", 0.3396, 0.7211, 0.5612], ["Sr", 0.2303, 0.9822, 0.4367], ["Sr", 0.9484, 0.952, 0.6156], ["O", 0.6873, 0.2783, 0.7405], ["O", 0.039, 0.9451, 0.6932], ["O", 0.3748, 0.877, 0.9912], ["O", 0.6833, 0.6726, 0.8819], ["Ta", 0.7819, 0.6859, 0.6215], ["N", 0.3783, 0.5925, 0.4974], ["O", 0.6715, 0.5353, 0.8054], ["O", 0.13, 0.3373, 0.694], ["Sr", 0.6899, 0.1414, 0.4834], ["Sr", 0.4727, 0.5493, 0.9355], ["O", 0.2184, 0.2668, 0.8676], ["O", 0.4778, 0.2909, 0.958], ["Sr", 0.999, 0.6231, 0.7973], ["O", 0.1589, 0.132, 0.5002], ["O", 0.0808, 0.8831, 0.4806], ["O", 0.1346, 0.6565, 0.5226], ["O", 0.3132, 0.568, 0.7794], ["Sr", 0.6092, 0.5248, 0.5413], ["O", 0.0119, 0.1254, 0.8777], ["Sr", 0.8582, 0.4286, 0.7346], ["Sr", 0.7436, 0.4764, 0.4501], ["Sr", 0.0078, 0.3589, 0.8521], ["Sr", 0.7573, 0.7382, 0.9433], ["O", 0.9729, 0.0294, 0.5509], ["O", 0.2283, 0.0242, 0.9582], ["O", 0.2654, 0.7304, 0.6952], ["O", 0.608, 0.0842, 0.7998], ["O", 0.6979, 0.522, 0.9613], ["O", 0.2378, 0.9293, 0.5509], ["Sr", 0.3992, 0.353, 0.4815], ["Sr", 0.2508, 0.2461, 0.9362], ["O", 0.533, 0.4386, 0.8763], ["Ta", 0.4121, 0.3586, 0.5998], ["O", 0.3671, 0.8537, 0.7732], ["O", 0.4525, 0.9376, 0.4259], ["O", 0.0388, 0.2212, 0.9624], ["O", 0.8501, 0.3561, 0.6676], ["Sr", 0.4061, 0.0477, 0.5784], ["O", 0.2363, 0.7123, 0.4327], ["O", 0.9878, 0.3795, 0.5799], ["O", 0.7251, 0.7108, 0.4242], ["O", 0.4026, 0.3041, 0.7966], ["O", 0.8044, 0.4256, 0.8745], ["O", 0.7905, 0.0982, 0.6374], ["O", 0.9777, 0.5249, 0.4299], ["O", 0.4202, 0.8652, 0.6211], ["Sr", 0.6813, 0.7661, 0.7332], ["O", 0.4839, 0.663, 0.729], ["O", 0.0084, 0.4072, 0.7856], ["O", 0.8697, 0.6517, 0.7407], ["O", 0.535, 0.534, 0.4264], ["O", 0.3343, 0.7019, 0.8975], ["O", 0.4244, 0.5371, 0.5949], ["O", 0.8167, 0.2662, 0.4293], ["Sr", 0.0663, 0.9681, 0.7624], ["Ta", 0.1063, 0.9858, 0.5217], ["Sr", 0.6246, 0.9501, 0.6464], ["Sr", 0.4466, 0.6533, 0.6585], ["Sr", 0.0305, 0.7331, 0.6989], ["Ta", 0.1683, 0.0904, 0.8476], ["O", 0.7914, 0.5997, 0.5047], ["Sr", 0.3993, 0.0778, 0.764], ["Ta", 0.3197, 0.7112, 0.7469], ["O", 0.9863, 0.7755, 0.9555], ["O", 0.7571, 0.5434, 0.5927], ["Ta", 0.701, 0.11, 0.7557], ["O", 0.6049, 0.034, 0.5478], ["O", 0.3668, 0.2887, 0.5534], ["O", 0.1153, 0.1064, 0.6277], ["Sr", 0.9752, 0.1605, 0.679], ["Sr", 0.2485, 0.9673, 0.6639], ["N", 0.7569, 0.8262, 0.5876], ["Sr", 0.1399, 0.2366, 0.5741], ["Sr", 0.4069, 0.8943, 0.9181], ["O", 0.3837, 0.3746, 0.3981], ["N", 0.3133, 0.0131, 0.8649], ["Ta", 0.6744, 0.5217, 0.8574], ["O", 0.675, 0.7276, 0.6637]]}, "definitions": "The barrier for holes is the channel's valence edge less the insulator's, and that for electrons is the insulator's conduction edge less the channel's. By our own rule, the glass's valence edge passes over one filled level for every 20 anions, which in oxides usually puts it 0.2 to 0.7 eV under the highest, and with nitrogen can put it further. Its conduction edge passes over up to as many empty levels that are spread over fewer than ten atoms.", "run_times": ["r²SCAN and HSE06 on the channel's crystal in our DFT code (8 atoms): 26 s on 16 vCPUs (Intel Xeon).", "melt, quench and vibrations of the glass with PET-MAD, 6 runs (101 atoms): 1,513 to 2,271 s each on 4 vCPUs (AMD EPYC).", "r²SCAN relaxation of the glass in our DFT code, 6 runs (101 atoms): 267 to 800 s each on 16 vCPUs (AMD EPYC, Intel Xeon).", "levels of the glass in our DFT code, once with HSE06 and twice with dielectric-dependent PBE0, 6 runs (101 atoms): 280 to 465 s each on 16 vCPUs (AMD EPYC, Intel Xeon).", "melt and quench of the insulator on the channel with PET-MAD, 10 runs (215 atoms): 377 to 1,113 s each on 16 vCPUs (AMD EPYC, Intel Xeon).", "r²SCAN relaxation of the stack in our DFT code, 10 runs (215 atoms): 126 to 241 s each on 16 vCPUs (AMD EPYC, Intel Xeon)."]}